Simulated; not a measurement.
{"formula": "Cu2MnIn", "space_group": "Fm-3m", "property": "relaxed structure and ground state", "method": {"name": "BEEF-vdW", "program": "VASP 6.6.1", "in_general": "The crystal is relaxed with density functional theory in VASP, a plane-wave PAW code, using BEEF-vdW, a nonlocal van der Waals functional that was trained on molecules, solids and surfaces, with spin. DFT starts from a learned potential's guess (PET-MAD or PET-OMat) where that lies near the starting structure, and from the starting structure too where the guess goes far. A few collinear magnetic orders are tried wherever a moment survives, and the relaxation keeps the starting symmetry unless such an order lowers it. All this is at 0 K, for perfectly ordered crystals, without zero-point energy, spin–orbit coupling or a Hubbard U. VASP gives the energies, forces and stresses, and our own optimiser moves the atoms and the cell, with the stress corrected for the finite cutoff."}, "values": {"volume_Å3_per_atom": 15.48, "density_g_per_cm3": 7.96, "formation_energy_eV_per_atom": 0.036, "band_gap_eV": 0.0, "magnetic_order": "ferromagnetic", "net_spin_moment_μB_per_formula_unit": 3.9, "largest_atomic_spin_moment_μB": 3.83}, "structure": {"cell": {"a": 6.28}, "sites": [["Cu", "8c", 0.25, 0.25, 0.25], ["Mn", "4a", 0, 0, 0], ["In", "4b", 0.5, 0.5, 0.5]], "relaxed_in": "BEEF-vdW", "starting_structure": "a measured one from the Crystallography Open Database", "before_relaxation": {"space_group": "Fm-3m", "cell": {"a": 6.187}, "sites": [["Cu", "8c", 0.25, 0.25, 0.25], ["Mn", "4a", 0, 0, 0], ["In", "4b", 0.5, 0.5, 0.5]]}}, "measured": ["Measured at an unlisted temperature: a = 6.187 Å (Physica Status Solidi, Sectio A: Applied Research 3, 959, 1970; COD 1524976). The relaxed volume is 4.6% larger."], "notes_on_the_results": {"notes": ["Relaxed Cu₂MnIn: space group Fm-3m, 4 atoms in the primitive cell, 15.48 Å³ per atom, 7.96 g/cm³", "Neighbours: Cu has 4 In at 2.72 Å, 4 Mn at 2.72 Å and 6 Cu at 3.14 Å. Mn has 8 Cu at 2.72 Å and 6 In at 3.14 Å. In has 8 Cu at 2.72 Å and 6 Mn at 3.14 Å.", "Formation energy: 0.036 eV per atom, from fcc Cu (space group Fm-3m), α-Mn (space group I-43m, taken as ferrimagnetic, unlike the real metal) and tetragonal In (space group I4/mmm).", "Magnetism: ferromagnetic, with a net moment of 3.90 μB per formula unit (μ₀M = 0.733 T). The moments within atomic spheres, whose radii are about 0.4 of each atom's shortest bond and so grow with it, are Mn 3.83, In −0.04 μB.", "This is the lowest state found from five collinear starts. On the structure relaxed from parallel spins, rougher runs with fewer k-points give the states these energies in meV per Mn, by the share of Mn–Mn pairs that are opposed: parallel, 0; 2/3 at 4.44 Å and none at 6.28 Å, +49; 1/3 at 4.44 Å and 1/3 at 6.28 Å, +56; half at 4.44 Å and all at 6.28 Å, +141. With each relaxed and with the full k-points, the best other state lies 60 meV per Mn higher. The list leaves out further states, from +144 up.", "Band gap (BEEF-vdW): none, so it is a metal. The density of states at the Fermi level, averaged over about 0.1 eV, is 0.38 per eV per atom. Its spin polarisation is 22%, in favour of the minority spin."]}, "run_times": {"this_calculation": ["VASP, BEEF-vdW single point, 9 runs (spin-polarised): from 16 s (4 atoms, 4×4×4 k-mesh, light settings) to 12 min (8 atoms, 360 k-points) on 16 vCPUs, summing to 30 min.", "VASP, BEEF-vdW single point, 2 runs (16 atoms, 128 k-points, spin-polarised, light settings): 5.4 to 6.2 min each on 32 vCPUs (AMD EPYC).", "The learned potential PET-OMat, finite-difference Hessian to precondition DFT's relaxation, 3 runs: from 5 s (4 atoms) to 5 s (8 atoms) on 4 vCPUs (AMD EPYC), summing to 15 s.", "VASP, BEEF-vdW relaxation, 4 runs (spin-polarised): from 2.5 min (4 atoms, 7×7×7 k-mesh, 3 steps) to 32 min (8 atoms, 150 k-points, 4 steps) on 16 vCPUs, summing to 41 min.", "VASP, BEEF-vdW single point with band energies (4 atoms, 12×12×12 k-mesh, bands at 72 k-points, spin-polarised): 2.0 min on 16 vCPUs (AMD EPYC).", "Together these used 26 vCPU-hours."]}}